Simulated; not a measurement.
{"formula": "ZrTi2Ni9", "space_group": "R-3m", "property": "Seebeck coefficient against doping and temperature", "of": {"carriers": "holes"}, "method": {"name": "Boltzmann equation at a constant relaxation time, on r²SCAN's bands with spin–orbit coupling", "program": "The DFT code and BoltzTraP2 26.3.1", "known_error": "In our tests on six undoped semimetals at 300 K, it had the wrong sign in four, and missed the measured coefficients by 9 to 177 μV/K. In later tests with the DFT code on ScAs and WSi₂, whose bands overlap by over 1 eV, it had the right signs, and missed their small coefficients by up to 7 μV/K. Our only test on a doped crystal whose bands overlap by over 0.1 eV in r²SCAN was Cu₃SbSe₄, which is really a semiconductor, and there it missed measured coefficients by up to 340 μV/K."}, "notes": ["BoltzTraP2 interpolated the bands from 778 k-points that symmetry leaves distinct, and misses further points near the edges by about 2 meV.", "Each mass is that of one parabolic band with as many holes and the same conductivity or Seebeck coefficient. Those are of the holes alone, and count the undoped crystal's own among them.", "The values without an axis are for grains of all orientations side by side.", "While one sign of carrier conducts, the coefficient depends on how the relaxation time changes with energy, and not on its length. The second set of values has scattering in proportion to the density of states, which in doped crystals missed measurements by more, nearly always falling short, and sometimes had the wrong sign. Among undoped semimetals it had the measured sign in CoSi, NbP, NbAs, TaAs and ScAs, but on r²SCAN's bands not in Fe₂VAl.", "Doping only moves the Fermi level in the static crystal's bands, which is crude at 10²¹ per cm³. Phonon drag and polarons are left out, and whether the crystal can be so doped or so heated isn't calculated."], "caution": "Some of these results are doubtful; see the notes after them.", "structure": {"cell": {"a": 5.125, "c": 18.794}, "sites": [["Zr", "3a", 0, 0, 0], ["Ti", "6c", 0, 0, 0.2188], ["Ni", "9e", 0.5, 0, 0], ["Ni", "18h", 0.1587, 0.8413, 0.5545]], "relaxed_in": "r²SCAN", "starting_structure": "a calculated one from the Materials Project"}, "values": {"net_doping_per_cm3": [1e+18, 1e+19, 1e+20, 1e+21], "seebeck_coefficient_microvolt_per_K": {"300 K": [-15, -15, -14, 5], "600 K": [-5, -5, -4, 15], "900 K": [8, 8, 9, 20]}, "seebeck_coefficient_with_scattering_by_density_of_states_microvolt_per_K": {"300 K": [71, 71, 72, 56], "600 K": [88, 88, 87, 58], "900 K": [76, 76, 74, 50]}, "seebeck_coefficient_by_axis_microvolt_per_K": {"a": {"300 K": [-5, -5, -5, 7], "600 K": [3, 3, 4, 18], "900 K": [13, 13, 14, 24]}, "c": {"300 K": [-28, -28, -28, 0], "600 K": [-16, -16, -15, 11], "900 K": [0, 0, 1, 14]}}, "conductivity_over_relaxation_time_1e18_per_ohm_m_s": {"300 K": [80, 80, 80, 73], "600 K": [82, 82, 82, 84], "900 K": [87, 87, 87, 91]}, "conductivity_over_relaxation_time_by_axis_1e18_per_ohm_m_s": {"a": {"300 K": [71, 71, 71, 70], "600 K": [74, 74, 74, 78], "900 K": [79, 79, 79, 84]}, "c": {"300 K": [100, 99, 97, 80], "600 K": [99, 98, 98, 96], "900 K": [100, 100, 100, 110]}}, "undoped_seebeck_coefficient_microvolt_per_K": {"300 K": -15, "600 K": -5, "900 K": 8}, "undoped_seebeck_coefficient_with_scattering_by_density_of_states_microvolt_per_K": {"300 K": 71, "600 K": 88, "900 K": 76}, "undoped_seebeck_coefficient_by_axis_microvolt_per_K": {"a": {"300 K": -5, "600 K": 3, "900 K": 13}, "c": {"300 K": -28, "600 K": -16, "900 K": 0}}, "undoped_conductivity_over_relaxation_time_1e18_per_ohm_m_s": {"300 K": 80, "600 K": 82, "900 K": 87}, "undoped_conductivity_over_relaxation_time_by_axis_1e18_per_ohm_m_s": {"a": {"300 K": 71, "600 K": 74, "900 K": 79}, "c": {"300 K": 100, "600 K": 99, "900 K": 100}}, "undoped_carriers_of_each_sign_per_cm3": {"300 K": 8.9e+20, "600 K": 1e+21, "900 K": 1.2e+21}, "fermi_level_below_the_valence_band_top_eV": {"300 K": [0.51, 0.51, 0.51, 0.58], "600 K": [0.53, 0.53, 0.54, 0.61], "900 K": [0.56, 0.56, 0.57, 0.63]}, "conductivity_mass_in_electron_masses": {"300 K": [0.46, 0.46, 0.47, 0.49], "600 K": [0.47, 0.47, 0.48, 0.5], "900 K": [0.51, 0.51, 0.52, 0.56]}, "seebeck_mass_in_electron_masses": {"300 K": [0.55, 0.55, 0.57, 0.92], "600 K": [0.71, 0.71, 0.72, 0.85], "900 K": [0.74, 0.74, 0.74, 0.78]}, "highest_power_factor_over_relaxation_time_1e10_W_per_m_K2_s": {"300 K": 0.15, "600 K": 1.9, "900 K": 3.6}, "doping_at_that_power_factor_per_cm3": {"300 K": 1e+21, "600 K": 1e+21, "900 K": 1e+21}, "seebeck_coefficient_at_that_power_factor_microvolt_per_K": {"300 K": 5, "600 K": 15, "900 K": 20}, "overlap_of_these_bands_eV": 0.59}, "ground_state": {"method": "r²SCAN", "program": "dft", "energy_above_hull_meV_per_atom": 21, "magnetic_order": "none"}, "notes_on_the_results": {"notes": ["The undoped crystal's own electrons and holes change the coefficient by 10 μV/K or more up to 10²¹ per cm³ at 300 K, up to 10²¹ at 600 K and up to 10²¹ at 900 K, and the second set's often at heavier doping and lower temperature too. Those values, of which some even have their sign reversed, hang on the overlap, and on giving electrons and holes the same relaxation time. HSE06 gives these bands no gap.", "The bands have an overlap of 0.59 eV, against an overlap of 0.62 eV without spin–orbit coupling. A narrow gap or an overlap can change much with the method, and these results with it.", "Within 0.3 eV of their top, the valence bands have maxima at a point near k = (0, 0, 0.82) (2 valleys) and at Γ (one valley, 0.10 eV lower). Here k is in the reciprocal axes of the conventional cell. Valleys with a barrier of under 15 meV between them count as one.", "If the real crystal has a gap, even HSE06 may leave it too narrow or closed, since the structure was relaxed without one, which can move the bonds that set it.", "The undoped values hang on the overlap, and the coefficient above all on the assumption that electrons and holes have the same relaxation time. At 300 and 600 K the two sets disagree even in its sign, so the bands alone don't settle it.", "The highest power factor is sought among the dopings of 10¹⁷ to 10²¹ per cm³ that give the coefficient the carriers' own sign, and leave the Fermi level within 0.5 eV of the overlap. At 300, 600 and 900 K it is still rising at one of those limits. At 300, 600 and 900 K its coefficient is under 100 μV/K in size, so the carriers' own conduction of heat would leave a poor thermoelectric."]}, "run_times": {"this_property": ["r²SCAN+SOC single point with band energies, 7 runs (12 atoms, 432 k-points): from 30 s (bands at 40 k-points) to 63 s (bands at 129 k-points) on 16 vCPUs (AMD EPYC), summing to 5.8 min.", "BoltzTraP2, band interpolation and Boltzmann transport (12 atoms, 23 bands, 778 irreducible k-points): 34 s on 4 vCPUs (AMD EPYC).", "BoltzTraP2, band interpolation and search for valleys (12 atoms, 23 bands, 778 irreducible k-points): 21 s on 4 vCPUs (AMD EPYC).", "Together these used 96 vCPU-minutes."]}}